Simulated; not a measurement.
{"property": "capture of carriers at a defect's level", "host": "monoclinic HfO₂", "formula": "HfO2", "space_group": "P2_1/c", "defect": "Na on a site of Hf", "symbol": "Na_Hf", "level": "(0/-1)", "method": "Every value is calculated by DFT, and not measured, in our plane-wave PAW DFT code. Each is under its method's name: the screened hybrid HSE06; DD-r²SCAN, which is r²SCAN with a share of 1/ε∞ = 0.22 of unscreened exact exchange; the middle-range hybrid HISS; or plain r²SCAN, whose gap is too narrow. The cell has 144 sites, on r²SCAN's lattice, with one mean-value k-point and smooth cutoffs centred on 510 eV (HSE06 and HISS) and 540 eV (DD-r²SCAN and r²SCAN). Each charge's start came from a search of many sites, shapes and spins in r²SCAN and HSE06. HSE06 relaxed those starts. To find two states that a downhill path joins, one charge's structure is then given the other charge and relaxed. Each method relaxed both states at those spins, and followed each along the line through the minima, with closed shells kept unpolarised. Lower electronic states were searched for at both minima's structures, and not at the other points. The points take a looser SCF tolerance than the default, which moved a test's energy by under 0.2 meV. Where the carrier leaves its orbital on the defect, the difference of the two curves is extended as a straight line. Levels have Kumagai and Oba's correction (Phys. Rev. B 89, 195205), and count from that method's own band edges. The ions beyond the cell are added, as a second vibration that a point charge displaces, to the relaxation energies, Huang–Rhys factors, light, barriers and cross-sections. Cross-sections follow Alkauskas, Yan and Van de Walle (Phys. Rev. B 90, 075202), on each method's anharmonic curves. All take HSE06's electron–phonon coupling with the bands within 26 meV of the edge, uncorrected for the cell's charge, and a point charge's Sommerfeld factor at HSE06's harmonic mean mass. That analysis is by our own code. There is no spin–orbit coupling, dispersion term, vibrational entropy or narrowing of the gap by vibrations.", "lab_check": {"result": "This kind missed most of the marks that were set before it was compared with measurements. Only its levels passed. The figures are HSE06's, mostly for Si, Ge and GaN, and no gate oxide or silicon nitride was checked.", "levels": "Passed in HSE06 and DD-r²SCAN, and missed in the other two. 55 of 57 were found, and missed by 0.13 eV on average (10% of the gap), and by up to 0.67. DD-r²SCAN's missed by 0.13, HISS's by 0.18 and r²SCAN's by 0.28. Differences within a host missed by 0.14 eV, which is 90% of their mean size, though those over 0.2 eV had the right sign in 93% of pairs. The only three in oxides (Ga₂O₃ and ZnO) were all about 0.4 eV too shallow (34 to 71% of their depth). HSE06's gaps of GaN and AlN are 8% too narrow, and the other hybrids' 5 to 16% too wide. Oxides' gaps may be further off.", "relaxation_energies": "Missed. 20 were too large by 0.17 eV on average (53% of the measured mean), as an offset and not a factor, and the other hybrids' were larger still. In GaN about 0.07 eV of that comes from how the measured ones are defined. Changes within a host were good to 28%, and those over 0.1 eV had the right sign in 96% of pairs. Ten phonon energies were 37% too low, largely as they leave out the ions beyond the cell.", "light": "Missed. All 16 energies were too low, by 0.45 eV on average (17%; DD-r²SCAN's missed by 12% and HISS's by 11%) and by up to 1.3 in ZnO, though changes over 0.2 eV within a host all had the right sign. Ten widths in GaN were within 11% on average, but their order was unreliable.", "cross_sections": "Missed badly. 30 of 44 got a value. The 16 that release under three times their relaxation energy were off by a median factor of 10, and by up to 10⁵. The other 14 were off by a median factor of about 6,000, and by up to 10¹⁰ or more, nearly all too low, as were all 7 at attractive centres.", "barriers": "Missed. The cross-sections' own had a value for only 11, which missed by 0.02 eV on average, or as much as their size. Of the 16 classical barriers on the curves, 8 were under 0.1 eV, and the rest were 0.12 to 2.3 eV. So a high barrier or a small cross-section here doesn't show that the real capture is slow."}, "known_error": "A random sample, of 69 levels of 25 defects, was repeated in HSE06 in a cell about twice as large, at one k-point. In gaps over 2 eV the levels moved by 0.3% of the gap on average, the relaxation energies by 1.5% of their mean and the barriers by 5% of theirs. In narrower gaps those were 1.3%, 7% and 27%, the last mostly in a few cases. Cross-sections typically moved under twofold, but at worst by over 10⁵ (in Ge). By the later, fuller set of those repeats, about one in nine distances between the minima, and one in seven Huang–Rhys factors, moved by 10% or more. Searching 26 crossings in all coordinates changed their barriers by about 20% of their mean, and lowered 5 by over 0.1 eV. In a small cell, VASP's HSE06 repeated 172 sums of the two relaxation energies to 0.3% of their mean in the wider gaps, and to 0.5% in the narrower. In one more it ended in another electronic state, and was 55% higher. A barrier that rests on an extended curve is rough. Searching 47 defects again, with three times the random moves, found a state that was over 0.1 eV lower at 5 of their 154 stable charges (3%), all in oxides.", "definitions": "Q is the mass-weighted distance along the straight line from the higher charge's minimum (x = 0) to the lower's (x = 1). A charge's relaxation energy is its energy at the other's structure above its own minimum. Its phonon energy is from the cell's curvature along Q about that minimum, and its Huang–Rhys factor counts the phonons in its relaxation. A barrier on the curves is the least classical energy at which the two states meet, with the carrier at its band's edge. Tunnelling or a crossing off the line can make a real activation energy far lower, and a repulsive centre's field adds to it. Marcus's is (released − λ)²/4λ, for the mean relaxation energy λ, where the two are within twofold. A capture is inverted if it releases more than the final charge's relaxation energy. Light's energies are vertical ones, between the level and that band's edge. They're given where they lie in the gap and both charges keep the carrier on the defect, and don't show that it glows. A width is at half height, for a Gaussian. It takes one vibration along the line for all those in the cell, and so is narrower than they would give wherever soft and stiff ones both take part. A cross-section is for direct capture by many phonons alone, into one final structure, and is the coefficient over √(3kT/m), with the density-of-states mass. It leaves out capture through excited or hydrogen-like states, other vibrations, Auger capture and light, so a real one can be far larger. The carrier is taken to be in its band, though many oxides trap holes by themselves. A host's atom between the sites, with an empty site beside it, has sometimes just swung aside by about 1 Å, with its bonds whole. A small v is a vacancy.", "notes_with_values_in_HSE06_unless_they_name_another_method": ["In this host HSE06 traps a hole with no defect, about 0.11 eV from its band's edge. So a defect binds one only by as much as its level is deeper than that.", "Some of these results are doubtful; see the notes after them."], "band_gap_eV": {"HSE06": 5.72, "DD-r²SCAN": 6.58, "HISS": 6.58, "r²SCAN": 4.59}, "level_above_valence_band_eV": {"HSE06": 1.04, "DD-r²SCAN": 1.56, "HISS": 1.65, "r²SCAN": 0.31}, "distance_between_the_minima_u½Å": {"HSE06": 3.29, "DD-r²SCAN": 3.33, "HISS": 3.34, "r²SCAN": 2.99}, "longest_move_of_an_atom_Å": {"HSE06": 0.17, "DD-r²SCAN": 0.17, "HISS": 0.17, "r²SCAN": 0.15}, "part_of_each_relaxation_energy_from_ions_beyond_the_cell_eV": 0.28, "states": [{"charge": 0, "net_spin_μB": 1, "structure_in_HSE06": "One Na lies on a 7-fold site of Hf, with 7 O at 2.21 to 2.51 Å. One O lies between the sites, with 1 O at 1.45 Å, 2 Hf at 2.14 to 2.38 Å and 1 Na at 2.51 Å. A 3-fold site of O is empty, 2.03 Å from the Na and 1.48 Å from the O. Those two atoms are 2.51 Å apart.", "relaxation_is_a_rough_one_from_an_extended_curve_in": "HSE06, DD-r²SCAN and r²SCAN", "relaxation_energy_eV": {"HSE06": 1.25, "DD-r²SCAN": 1.43, "HISS": 1.55, "r²SCAN": 1.02}, "phonon_energy_meV": {"HSE06": 29, "DD-r²SCAN": 29, "HISS": 30, "r²SCAN": 25}, "Huang_Rhys_factor": {"HSE06": 37.0, "DD-r²SCAN": 42.0, "HISS": 45.0, "r²SCAN": 33.0}}, {"charge": -1, "net_spin_μB": 0, "structure_in_HSE06": "One Na lies on a 7-fold site of Hf, with 7 O at 2.20 to 2.53 Å. One O lies between the sites, with 1 O at 1.46 Å, 2 Hf at 2.14 to 2.32 Å and 1 Na at 2.53 Å. Those two atoms are 2.53 Å apart.", "relaxation_energy_eV": {"HSE06": 1.46, "DD-r²SCAN": 1.52, "HISS": 1.59, "r²SCAN": 1.21}, "phonon_energy_meV": {"HSE06": 32, "DD-r²SCAN": 33, "HISS": 34, "r²SCAN": 31}, "Huang_Rhys_factor": {"HSE06": 40.0, "DD-r²SCAN": 41.0, "HISS": 42.0, "r²SCAN": 33.0}}], "electron_capture": {"reaction": "Na_Hf(0) + e⁻ → Na_Hf(-1)", "centre": "neutral", "energy_released_eV": {"HSE06": 4.68, "DD-r²SCAN": 5.02, "HISS": 4.92, "r²SCAN": 4.27}, "Marcus's_barrier_eV": {"HSE06": 2.05, "DD-r²SCAN": 2.14, "HISS": 1.79, "r²SCAN": 2.22}, "emitted_light_eV": {"HSE06": 3.23, "DD-r²SCAN": 3.5, "HISS": 3.33, "r²SCAN": 3.06}, "its_width_at_0_K_eV": {"HSE06": 0.56, "DD-r²SCAN": 0.57, "HISS": 0.58, "r²SCAN": 0.54}, "absorbed_light_that_frees_the_carrier_eV": {"HISS": 6.47}, "doubts_on_the_cross_section": "In HSE06 the capture releases over three times its relaxation energy, where one vibration gives far too little, and other routes usually take over.", "direct_multiphonon_cross_section_at_300_K_cm²": {"HSE06": "under 1e-24", "DD-r²SCAN": "under 1e-24", "HISS": "under 1e-24", "r²SCAN": "under 1e-24"}, "in_HSE06": {"coupling_eV_per_u½Å": 0.014, "coupling_taken_at": "Na_Hf(0)", "Sommerfeld_factor_at_300_K": 1.0}}, "hole_capture": {"reaction": "Na_Hf(-1) + h⁺ → Na_Hf(0)", "centre": "attractive", "energy_released_eV": {"HSE06": 1.04, "DD-r²SCAN": 1.56, "HISS": 1.65, "r²SCAN": 0.31}, "barrier_rests_on_an_extended_curve_in": "HSE06, DD-r²SCAN, HISS and r²SCAN", "barrier_on_the_curves_eV": {"HSE06": 0.01, "DD-r²SCAN": 0.0, "HISS": 0.0}, "Marcus's_barrier_eV": {"HSE06": 0.02, "DD-r²SCAN": 0.0, "HISS": 0.0, "r²SCAN": 0.15}, "emitted_light_eV": {"HISS": 0.1}, "absorbed_light_that_frees_the_carrier_eV": {"HSE06": 2.49, "DD-r²SCAN": 3.08, "HISS": 3.25, "r²SCAN": 1.52}, "doubts_on_the_cross_section": "A value over 1.4e-14 cm² passes what s-wave scattering allows at 300 K, so it only shows that the capture is very fast.", "direct_multiphonon_cross_section_at_300_K_cm²": {"HSE06": 4.3e-13, "DD-r²SCAN": 5.7e-13, "HISS": 5.8e-13, "r²SCAN": 3.6e-15}, "its_range_among_the_hybrids_in_decades": 0.1, "in_HSE06": {"coupling_eV_per_u½Å": 0.033, "coupling_taken_at": "Na_Hf(0)", "Sommerfeld_factor_at_300_K": 15.0, "coefficient_at_300_K_cm³_per_s": 2.8e-06, "cross_section_cm²": {"150 K": 9.3e-13, "450 K": 2.6e-13}, "its_activation_energy_near_300_K_eV": -0.03}}, "agreement_between_methods": {"the_level_lies": {"in the gap's lower half": "HSE06, DD-r²SCAN, HISS and r²SCAN"}, "the_lower_barrier_on_the_curves_is": {"the hole's": "HSE06, DD-r²SCAN, HISS and r²SCAN"}, "the_electron's_capture_is": {"inverted": "HSE06, DD-r²SCAN, HISS and r²SCAN"}, "the_hole's_capture_is": {"not inverted": "HSE06 and r²SCAN", "inverted": "DD-r²SCAN and HISS"}, "range_of_λ_among_the_hybrids_as_percent_of_its_mean": 15}, "atoms_in_HSE06": {"orbital_that_takes_the_carrier": "By Löwdin's projections at x = 0.5 and one k-point, which can make like atoms differ, it has 70% on O4 (mostly p) and 6% on O12 (mostly p), and 4% on the half of the atoms that is furthest from the defect.", "bonds_and_near_distances_that_change_most_Å_from_0_to_-1": ["Hf4–O4 2.198 → 2.016", "Hf5–O4 2.110 → 1.934", "Hf5–O13 2.100 → 2.226", "Hf5–O14 2.188 → 2.311", "Hf4–O15 2.101 → 2.197", "Hf4–O11 2.228 → 2.319"], "columns": "atom | place at x = 0, in Å from the defect's middle | move to x = 1, in Å | moments at x = 0 and 1, in μB | Bader charges likewise", "nearest_atoms": ["Na1 | -1.28 0.59 0.29 | 0.05 0.06 -0.03 | 0.01 0.00 | 0.87 0.88", "O1 | 0.79 -0.24 -0.87 | 0.02 -0.02 -0.07 | 0.01 0.00 | -0.67 -0.67", "O2 | 0.85 -1.16 -2.00 | 0.05 -0.06 -0.04 | 0.01 0.00 | -0.78 -0.79", "Hf1 | 1.76 -2.01 -0.17 | 0.01 -0.01 -0.01 | 0.00 0.00 | 2.73 2.73", "O3 | -1.99 -0.87 -1.22 | 0.01 0.01 -0.01 | 0.00 0.00 | -1.37 -1.38", "O4 | 0.02 2.24 -0.42 | -0.06 0.12 -0.01 | 0.82 0.00 | -0.79 -1.31", "O5 | 2.52 -0.79 1.42 | 0.00 -0.01 0.00 | 0.00 0.00 | -1.43 -1.43", "O6 | -0.41 1.39 2.24 | -0.02 -0.04 0.04 | 0.01 0.00 | -1.33 -1.33", "O7 | -2.43 -0.94 1.56 | 0.01 0.01 -0.01 | 0.00 0.00 | -1.38 -1.38", "Hf2 | 1.23 0.42 2.62 | 0.01 0.00 0.00 | 0.00 0.00 | 2.72 2.72", "Hf3 | 2.14 0.39 -2.72 | -0.01 0.00 -0.01 | 0.00 0.00 | 2.77 2.77", "O8 | -2.93 1.92 1.40 | 0.00 0.01 0.00 | 0.00 0.00 | -1.39 -1.39", "O9 | -2.41 1.87 -1.44 | -0.05 -0.01 0.01 | 0.00 0.00 | -1.38 -1.39", "O10 | 3.28 -0.77 -1.15 | 0.01 -0.01 0.01 | 0.00 0.00 | -1.41 -1.41", "Hf4 | -0.83 2.90 -2.34 | 0.05 -0.04 0.10 | 0.01 0.00 | 2.77 2.76", "Hf5 | 1.77 3.39 -0.13 | -0.15 -0.07 -0.02 | 0.01 0.00 | 2.75 2.73", "O11 | -1.90 1.84 -3.98 | -0.01 -0.02 0.00 | 0.00 0.00 | -1.40 -1.41", "O12 | 0.46 4.75 0.60 | 0.05 0.14 -0.03 | 0.04 0.00 | -1.34 -1.36", "O13 | 3.28 4.48 -1.10 | -0.01 -0.01 -0.01 | 0.00 0.00 | -1.40 -1.42", "O14 | 2.82 4.38 1.51 | -0.01 -0.01 0.02 | 0.00 0.00 | -1.41 -1.42", "O15 | -1.45 4.36 -3.72 | 0.01 -0.01 0.01 | 0.00 0.00 | -1.41 -1.41"]}, "curves_in_HSE06": {"columns": "x | Q in u½Å | the cell's energy in eV above its own minimum, of Na_Hf(0) | of Na_Hf(-1). Brackets mark a point that the curve leaves out, as one charge's electrons are changing their state there or before it, and a dash one that wasn't obtained.", "points": ["-1.58 | -5.18 | 2.601 | 6.766", "-1.16 | -3.80 | 1.399 | 4.886", "-0.76 | -2.48 | 0.599 | 3.349", "-0.37 | -1.20 | 0.141 | 2.104", "0.00 | 0.00 | 0.000 | 1.172", "0.25 | 0.82 | 0.065 | 0.678", "0.50 | 1.64 | 0.258 | 0.311", "0.75 | 2.46 | 0.558 | 0.080", "1.00 | 3.29 | (0.829) | 0.000", "1.33 | 4.38 | (1.019) | 0.154", "1.65 | 5.43 | (1.465) | 0.617", "1.97 | 6.46 | – | 1.419", "2.28 | 7.50 | – | 2.621"]}, "host_crystal": {"primitive_cell_Å": ["5.1136 0.0000 -0.0068", "0.0000 5.1816 0.0000", "-0.8647 0.0000 5.2237"], "supercell_matrix": [[-1, 2, -1], [1, 2, 1], [2, -1, -1]], "nearest_image_Å": 12.4, "means_over_directions_in_r²SCAN": {"optical_permittivity": 4.55, "static_permittivity": 17.6, "mean_longitudinal_optical_phonon_meV": 83}, "masses_of_one_band_and_valley_in_HSE06": {"electron": {"density_of_states": 1.6, "harmonic_mean": 1.3}, "hole": {"density_of_states": 3.1, "harmonic_mean": 2.7}}}, "notes_on_the_results": {"notes_with_values_in_HSE06_unless_they_name_another_method": ["This Na_Hf(0) lies 0.42 eV above the lowest that was found at that charge, and so is metastable. The level between the two charges' lowest states is at 1.45 eV from the valence band's edge."]}, "run_times": ["HSE06 relaxation and search for lower electronic states in our DFT code (144 atoms): 41 s on one H100.", "HSE06 relaxation and search for lower electronic states in our DFT code, 3 runs (144 atoms): 30 to 51 s each on one H200.", "HSE06 in our DFT code: both charges' relaxations, the points of both curves, and the searches for lower electronic states (144 atoms): 227 s on one H200.", "HSE06 relaxation of the perfect supercell, and band edges in the primitive cell, in our DFT code (144 atoms): 19 s on one H200.", "HSE06 electron–phonon couplings with the band edges in our DFT code (144 atoms): 180 s on one H200.", "DD-r²SCAN in our DFT code: both charges' relaxations, the points of both curves, and the searches for lower electronic states (144 atoms): 391 s on one H200.", "DD-r²SCAN relaxation of the perfect supercell, and band edges in the primitive cell, in our DFT code (144 atoms): 17 s on one H200.", "HISS in our DFT code: both charges' relaxations, the points of both curves, and the searches for lower electronic states (144 atoms): 316 s on one H200.", "HISS relaxation of the perfect supercell, and band edges in the primitive cell, in our DFT code (144 atoms): 49 s on one H200.", "r²SCAN in our DFT code: both charges' relaxations, the points of both curves, and the searches for lower electronic states (144 atoms): 1,061 s on 32 vCPUs (AMD EPYC).", "r²SCAN relaxation of the perfect supercell, and band edges in the primitive cell, in our DFT code (144 atoms): 20 s on 32 vCPUs (AMD EPYC)."]}